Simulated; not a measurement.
{"formula": "(H3O)NO3·2H2O", "space_group": "P2_12_12_1", "property": "spin–orbit splittings at the band edges", "method": {"name": "r²SCAN with spin–orbit coupling", "program": "dft", "known_error": "In our tests on 11 semiconductors with no atom heavier than tellurium, r²SCAN's split-off energies were typically 5% under the measured ones (in Carrier and Wei, arXiv:cond-mat/0403409), while its gaps are usually too narrow, and its spin splittings have had only one test against measurement (Sakano et al., arXiv:1205.3005)."}, "notes": ["The bands, and so the gap, were made self-consistent with spin–orbit coupling, with no atom moved.", "Coordinates of k are in the reciprocal axes of the conventional cell.", "The remaining notes are on the crystal's structure and ground state.", "In a crystal of molecules, the gap in r²SCAN+rVV10 was typically 35 to 45% narrower than by G₀W₀ in our tests."], "caution": "The crystal's structure or ground state is in some doubt; see the notes after the results.", "structure": {"cell": {"a": 3.283, "b": 9.341, "c": 14.505}, "sites": [["N", "4a", 0.1761, 0.2258, 0.1667], ["H", "4a", 0.0595, 0.8181, 0.1651], ["H", "4a", 0.0491, 0.5324, 0.666], ["H", "4a", 0.1134, 0.9119, 0.5391], ["H", "4a", 0.1488, 0.2886, 0.6154], ["H", "4a", 0.16, 0.0904, 0.5548], ["H", "4a", 0.1777, 0.0179, 0.4491], ["H", "4a", 0.2907, 0.9276, 0.8041], ["O", "4a", 0.0235, 0.1098, 0.1914], ["O", "4a", 0.1129, 0.9507, 0.8564], ["O", "4a", 0.0437, 0.008, 0.5122], ["O", "4a", 0.1703, 0.7933, 0.1047], ["O", "4a", 0.1854, 0.7579, 0.587], ["O", "4a", 0.1948, 0.3296, 0.2222]], "relaxed_in": "r²SCAN+rVV10", "starting_structure": "a calculated one from the Materials Project"}, "values": {"r²SCAN_gap_without_the_coupling_eV": 4.22, "r²SCAN_gap_with_the_coupling_eV": 4.22, "valence_top_at": "Γ", "conduction_bottom_at": "zone-boundary point k = (0.5, 0, 0)", "valence_spin_splitting_meV": 0, "valence_spin_splitting_coefficient_α_eV_Å": "under 0.05", "conduction_spin_splitting_meV": 0}, "ground_state": {"method": "r²SCAN+rVV10", "program": "dft", "energy_above_hull_meV_per_atom": 0, "magnetic_order": "none"}, "notes_on_the_results": {"notes": ["Without the coupling, neither edge is a threefold level that lies clear of the other bands, so no split-off energy is given.", "Spins at the valence edge: the band's two branches lie within 1 meV of each other. Near Γ they have no splitting that is linear in k, or one with a coefficient under 0.05 eV Å.", "Spins at the conduction edge: the band's two branches lie within 1 meV of each other. At the zone-boundary point k = (0.5, 0, 0) the level is fourfold, or nearly, so no one linear coefficient describes it.", "The remaining notes are on the crystal's structure and ground state.", "Learned potentials relaxed some other structures of this formula and put them higher, and DFT didn't calculate them, so one may still be lower."]}, "run_times": {"this_property": ["r²SCAN single point (56 atoms, 24 k-points): 23 s on 4 vCPUs (AMD EPYC).", "r²SCAN single point (56 atoms, 84 k-points): 16 s on 16 vCPUs (AMD EPYC).", "r²SCAN single point with band energies, 2 runs (56 atoms, 24 k-points): 13 s (bands at 16 k-points) and 23 s (bands at 52 k-points) on 16 vCPUs (AMD EPYC).", "r²SCAN+SOC single point with band energies (56 atoms, 24 k-points, with a search for the band edges over many further k-points): 1.8 min on 16 vCPUs (AMD EPYC).", "Together these used 43 vCPU-minutes."]}}